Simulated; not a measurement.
{"formula": "Tb7RhBr12", "space_group": "R-3", "property": "Bader charges", "method": {"name": "r²SCAN+rVV10, with Bader's analysis of the density", "program": "our DFT code", "known_error": "In our tests on ten compounds of lanthanides with 4f in the core, our DFT code's charge on the lanthanide was 0.03 to 0.08 e higher than VASP's, and no other element's differed by more."}, "notes": ["Sites are numbered by element in the order of the structure's list, and are given only where an element's atoms differ by 0.05 e or more.", "A Bader charge is not an oxidation state: in a salt it's usually smaller, and in an alloy it also counts how the atoms share the space.", "Our own script averages the atoms' charges, and gives any maximum of the density on a bond between two like atoms of a non-metal or metalloid to those atoms.", "The remaining notes are on the crystal's structure and ground state.", "Tb is calculated as trivalent, with its 4f electrons held in the core, so their moment and levels are left out. Its PAW file is pslibrary's, regenerated with an added f projector that was set by agreement with VASP."], "caution": "The crystal's structure or ground state is in some doubt; see the notes after the results.", "structure": {"cell": {"a": 14.581, "c": 10.064}, "sites": [["Tb", "3a", 0, 0, 0], ["Tb", "18f", 0.0455, 0.1673, 0.3505], ["Rh", "3b", 0, 0, 0.5], ["Br", "18f", 0.0187, 0.5877, 0.1612], ["Br", "18f", 0.0495, 0.1798, 0.8434]], "relaxed_in": "r²SCAN+rVV10", "starting_structure": "a calculated one from the Materials Project"}, "values": {"mean_charges_e": {"Tb": 1.7, "Rh": -2.96, "Br": -0.74}, "charges_of_unlike_sites_e": {"Tb1": 1.94, "Tb2": 1.66}, "mean_basin_volumes_Å3": {"Tb": 18.0, "Rh": 34.5, "Br": 37.7}}, "ground_state": {"method": "r²SCAN+rVV10", "program": "our DFT code", "energy_above_hull_meV_per_atom": 7, "magnetic_order_without_4f_moments": "none"}, "notes_on_the_results": {"notes": ["The remaining notes are on the crystal's structure and ground state.", "In r²SCAN+rVV10, a gap as narrow as this crystal's is often half the real one, or less."]}, "run_times": {"this_property": ["Our DFT code, r²SCAN+rVV10 single point with Bader charges (20 atoms, 4×4×4 k-mesh): 20 s on 16 vCPUs (AMD EPYC)."]}}